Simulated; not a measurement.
{"formula": "BiSbI6", "space_group": "C2", "property": "band gap", "method": {"name": "HSE06, without phonons or spin–orbit coupling, but for the values that name the coupling", "program": "dft", "known_error": "In our tests on 56 compounds of Tl, Pb or Bi, HSE06 without spin–orbit coupling missed the measured gap by 0.5 eV on average, and was usually too wide."}, "notes": ["The change that spin–orbit coupling makes to the gap is from HSE06 made self-consistent with it.", "In our tests on 16 gaps under 4 eV, HSE06 with the coupling was 0.2 eV narrower than measured on average, and it can be 1 eV narrower in an ionic crystal.", "Coordinates of k are in the reciprocal axes of the conventional cell."], "structure": {"cell": {"a": 7.478, "b": 12.958, "c": 7.411, "beta": 109.47}, "sites": [["Bi", "2a", 0, 0, 0], ["Sb", "2a", 0, 0.6665, 0], ["I", "4c", 0.2464, 0.8306, 0.2604], ["I", "4c", 0.2444, 0.6667, 0.7459], ["I", "4c", 0.2476, 0.5033, 0.2554]], "relaxed_in": "r²SCAN+rVV10", "starting_structure": "a calculated one from the Open Quantum Materials Database"}, "values": {"band_gap_eV": 2.62, "gap_type": "direct", "valence_top_at": "zone-boundary point k = (0, 0, 0.5)", "conduction_bottom_at": "zone-boundary point k = (0, 0, 0.5)", "least_direct_gap_eV": 2.62, "band_gap_with_spin_orbit_eV": 1.79, "least_direct_gap_with_spin_orbit_eV": 1.79}, "ground_state": {"method": "r²SCAN+rVV10", "program": "dft", "energy_above_hull_meV_per_atom": 2, "band_gap_eV": 2.27, "band_gap_with_spin_orbit_eV": 1.5, "magnetic_order": "none"}, "run_times": {"this_property": ["HSE06 single point with band energies, 2 runs (8 atoms): 38 s (18 k-points, bands at 2 k-points) and 47 s (3×3×3 k-mesh, bands at 11 k-points) on 16 vCPUs (Intel Xeon).", "HSE06+SOC single point with band energies (8 atoms, 18 k-points, bands at 2 k-points): 2.2 min on 32 vCPUs (Intel Xeon).", "Together these used 93 vCPU-minutes."]}}